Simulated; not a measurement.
{"formula": "TcI4", "space_group": "P2/c", "property": "effective masses", "method": {"name": "r²SCAN+rVV10 without spin–orbit coupling or phonons, as the bare bands' conductivity masses, averaged over each edge's carriers at 300 K", "program": "The DFT code and BoltzTraP2 26.3.1", "known_error": "We have no test on magnets or on bands as narrow as its holes', whose masses depend strongly on the functional, and whose real carriers often hop as small polarons."}, "notes": ["A carrier's mass is the harmonic mean over directions.", "The distance to the next band is the least at one k-point, among the states within 0.1 eV of the edge.", "Spin–orbit coupling on its heavy atoms can change the masses markedly.", "The moments are held in their order, which a real crystal may have lost at 300 K. Another order, even of nearly the same energy, can halve or double a heavy mass.", "The remaining notes are on the crystal's structure and ground state.", "Without a U, the gap in r²SCAN+rVV10 of a compound with moments on an open d shell can be several times too narrow.", "With spin–orbit coupling a gap in r²SCAN+rVV10 is usually too narrow, so it needn't be nearer the real one than the gap without.", "r²SCAN+rVV10 can choose the wrong magnetic order, or give one to a crystal that really has none."], "caution": "The crystal's structure or ground state is in some doubt; see the notes after the results.", "structure": {"cell": {"a": 6.922, "b": 8.047, "c": 6.843, "beta": 108.08}, "sites": [["Tc", "2e", 0, 0.1409, 0.25], ["I", "4g", 0.2327, 0.116, 0.9934], ["I", "4g", 0.2504, 0.3644, 0.4721]], "relaxed_in": "r²SCAN+rVV10", "starting_structure": "a calculated one from the Alexandria database"}, "values": {"electron_mass_mₑ": 2.1, "electron_masses_by_direction_mₑ": {"at 4° from c": 0.84, "along b": 5.5, "at 4° from the normal to the bc plane": 13}, "electron_density_of_states_mass_mₑ": 2.6, "effective_density_of_conduction_states_at_300_K_per_cm3": 1e+20, "distance_to_the_next_conduction_band_of_its_spin_eV": 0.07, "hole_mass_mₑ": 3.0, "hole_masses_by_direction_mₑ": {"at 8° from the normal to the ab plane": 1.7, "along b": 4.0, "at 8° from a": 7.0}, "hole_density_of_states_mass_mₑ": 4.4, "effective_density_of_valence_states_at_300_K_per_cm3": 2.3e+20, "distance_to_the_next_valence_band_of_its_spin_eV": 0.0}, "ground_state": {"method": "r²SCAN+rVV10", "program": "dft", "energy_above_hull_meV_per_atom": 0, "magnetic_order": "antiferromagnetic"}, "notes_on_the_results": {"notes": ["The magnetic cell is twice as large as the crystal's primitive cell. That folds the bands, so the next band can be the same one, brought from another wavevector.", "The remaining notes are on the crystal's structure and ground state.", "The ground state's band edges weren't searched for again with spin–orbit coupling, so its gap with that may be too wide."]}, "run_times": {"this_property": ["r²SCAN+rVV10 single point with band energies, 5 runs (20 atoms, 75 k-points, spin-polarised): from 73 s (bands at 28 k-points) to 7.6 min (bands at 320 k-points) on 16 vCPUs (Intel Xeon), summing to 19 min.", "BoltzTraP2, band interpolation and Boltzmann transport (20 atoms, 28 bands, 452 irreducible k-points): 8 s on 4 vCPUs (AMD EPYC).", "Together these used 5.0 vCPU-hours."]}}